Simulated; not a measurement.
{"formula": "KNaPrTaO5", "space_group": "P4/nmm", "property": "dielectric response", "method": {"name": "r²SCAN perturbation theory, at 0 K", "program": "our DFT code", "known_error": "In our tests against measurements, in r²SCAN, electronic permittivities under 5, in transition metals' compounds, were typically 10% off (4 crystals), and static ones under 20 were 4% off (85, mostly measured at room temperature); in oxides with 4f in the core, three electronic ones were within 7% and four static ones under 30 were 1 to 22% off."}, "notes": ["The indices and the reflectance, at normal incidence, hold well below the gap and above the vibrations, and the polarisability is by Clausius and Mossotti's relation. A single permittivity is a mean over directions, and the single index and the reflectance follow from the mean electronic permittivity. The principal indices are listed lowest first, and the birefringence is their spread.", "Tensors have x along a and y in the plane of a and b, and a Born tensor is that of the atom at its site's listed position, with a row for each direction of the field. An element's sites are numbered in the structure's order.", "The listed frequencies are harmonic, at Γ and transverse, with each degenerate set given once. Stability away from Γ wasn't calculated.", "The values leave out spin–orbit coupling.", "The remaining notes are on the crystal's structure and ground state.", "Pr is calculated as trivalent, with its 4f electrons held in the core, so their moment and levels are left out. Its PAW file is pslibrary's, regenerated with an added f projector that was set by agreement with VASP.", "Pr's filled 4f level can really lie above the anions' bands, and narrow the gap greatly.", "The gap in r²SCAN is usually too narrow, unless a real 4f level lies inside it.", "The ground state's values with spin–orbit coupling are our DFT code's without it, plus the changes that VASP finds in r²SCAN, since our DFT code can't add it with our PAW files that hold 4f electrons in the core."], "values": {"static_permittivity": 12.2, "electronic_permittivity": 3.27, "ionic_permittivity": 8.93, "refractive_index": 1.81, "principal_refractive_indices": [1.772, 1.825, 1.825], "birefringence": 0.053, "reflectance_below_the_gap": 0.083, "electronic_polarisability_Å3_per_formula_unit": 14.1, "static_permittivity_tensor": [[11.9, 0, 0], [0, 11.9, 0], [0, 0, 12.9]], "electronic_permittivity_tensor": [[3.33, 0, 0], [0, 3.33, 0], [0, 0, 3.14]], "born_charges_e": [{"site": "K", "mean": 1.22, "tensor": [[1.17, 0, 0], [0, 1.17, 0], [0, 0, 1.32]]}, {"site": "Na", "mean": 1.19, "tensor": [[1.2, 0, 0], [0, 1.2, 0], [0, 0, 1.18]]}, {"site": "Pr", "mean": 3.82, "tensor": [[4.04, 0, 0], [0, 4.04, 0], [0, 0, 3.39]]}, {"site": "Ta", "mean": 4.18, "tensor": [[4.63, 0, 0], [0, 4.63, 0], [0, 0, 3.26]]}, {"site": "O1", "mean": -1.77, "tensor": [[-1.09, 0, 0], [0, -1.09, 0], [0, 0, -3.13]]}, {"site": "O2", "mean": -2.16, "tensor": [[-2.49, -0.26, -0.59], [-0.26, -2.49, -0.59], [-0.32, -0.32, -1.51]]}], "infrared_active_frequencies_cm-1": [78, 101, 145, 178, 188, 236, 242, 291, 344, 383, 579, 719, 824], "permittivity_that_each_adds": [2.42, 0.31, 2.14, 0.15, 0.14, 0.26, 0.13, 0.18, 2.19, 0.38, 0.44, 0.12, 0.04], "other_optical_frequencies_cm-1": [68, 84, 119, 121, 147, 150, 163, 165, 190, 236, 253, 257, 263, 347, 383, 428, 485, 523, 553, 557, 587, 734, 821], "highest_polar_longitudinal_frequency_cm-1": 853}, "structure": {"origin_choice": 2, "cell": {"a": 5.771, "c": 8.261}, "sites": [["K", "2a", 0.75, 0.25, 0], ["Na", "2c", 0.25, 0.25, 0.2406], ["Pr", "2b", 0.75, 0.25, 0.5], ["Ta", "2c", 0.25, 0.25, 0.7447], ["O", "2c", 0.25, 0.25, 0.9672], ["O", "8j", 0.0209, 0.0209, 0.6745]], "relaxed_in": "r²SCAN", "starting_structure": "a calculated one from the Materials Project"}, "ground_state": {"method": "r²SCAN", "program": "our DFT code", "energy_above_hull_meV_per_atom": 0, "magnetic_order_without_4f_moments": "none"}, "notes_on_the_results": {"notes": ["Of the 8.93 that the ions add to the mean permittivity, 2.42 comes from the vibration at 78 cm⁻¹ (kinetic energy 88% K), 2.19 from that at 344 cm⁻¹ (81% O and 18% Ta) and 2.14 from that at 145 cm⁻¹ (45% Pr, 26% Ta and 19% O). The polar vibrations' mean frequency, weighted by what each adds and taken over inverse squares, is 125 cm⁻¹.", "The lowest optical vibration's kinetic energy is 90% K, and the highest one's 97% O.", "The structure's symmetry forbids piezoelectricity."]}, "run_times": {"this_property": ["Our DFT code, r²SCAN DFPT Γ-point phonons, permittivity and Born charges with their ground state (18 atoms, 36 k-points): 1.9 min on 16 vCPUs (AMD EPYC)."]}}